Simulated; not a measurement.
{"formula": "NaPmSe2", "space_group": "R-3m", "property": "orbital make-up of the electronic states", "method": {"name": "r²SCAN+rVV10, with Löwdin's projections of the states", "program": "our DFT code", "known_error": "In our tests on 61 crystals, our DFT code and VASP agreed within 0.05 eV on a centre and 1 point on a share nine times in ten, but another choice of orbitals often changes a share by 10 to 60% of itself, and typically moves a centre by 0.1 eV, or by 0.3 for an early metal's d and 0.7 for a metal's p."}, "notes": ["Our DFT code projects the states on free atoms' orbitals, made orthogonal by Löwdin's method, and our own script averages over energy, so counts and shares are approximate.", "A shell's centre is the mean energy of the middle 80% of its filled states, over all its element's atoms, and its marks are the means around their 10% and 90% points. Its count includes its share of the bonds, so a formally empty shell has one too.", "Energies are from the valence-band top, and states are counted down to −17 eV. A shell may have gaps between its marks, so its centre is a mean and needn't be a level. Weight in a distant band can pull a mark far out, and the centre too.", "The shares of the highest filled and the lowest empty state are means over any states that are degenerate with them. Those within 0.3 eV can differ, since a flatter band nearby can outweigh that state.", "The rest of the states lies in shells that aren't named, such as most elements' outer s, or in no orbital, as between the atoms. Most metals' empty p shells aren't projected on, so their neighbours' counts and shares take in part of that weight.", "The d shell of Pm is wide enough to take in part of the neighbours' states, so its weight in the filled states can be too high.", "These states are calculated without spin–orbit coupling, which would split Se 4p.", "The remaining notes are on the crystal's structure and ground state.", "Pm is calculated as trivalent, with its 4f electrons held in the core, so their moment and levels are left out. Its PAW file is pslibrary's, regenerated with an added f projector that was set by agreement with VASP.", "The gap in r²SCAN+rVV10 is usually too narrow, but the 4f levels that are left out, above all Pr's and Tb's, can really lie inside a wide gap, and make the real one narrower still."], "values": {"filled_shells": {"Pm 5d": {"electrons_per_atom": 1.8, "centre_eV": null, "lower_mark_eV": null, "upper_mark_eV": -1.0}, "Se 4p": {"electrons_per_atom": 4.9, "centre_eV": -1.5, "lower_mark_eV": -2.6, "upper_mark_eV": -0.5}}, "shares_within_0.3_eV_of_the_valence_band_top_percent": {"Se 4p": 96, "Pm 5d": 2, "the rest": 2}, "shares_within_0.3_eV_of_the_conduction_band_bottom_percent": {"Pm 5d": 81, "Se 4p": 10, "the rest": 9}, "shares_of_the_highest_filled_state_percent": {"Se 4p": 99, "the rest": 1}, "shares_of_the_lowest_empty_state_percent": {"Pm 5d": 83, "Se 4p": 8, "the rest": 9}}, "structure": {"cell": {"a": 4.218, "c": 20.627}, "sites": [["Na", "3a", 0, 0, 0], ["Pm", "3b", 0, 0, 0.5], ["Se", "6c", 0, 0, 0.2463]], "relaxed_in": "r²SCAN+rVV10", "starting_structure": "a calculated one from the Alexandria database"}, "ground_state": {"method": "r²SCAN+rVV10", "program": "our DFT code", "energy_above_hull_meV_per_atom": 0, "magnetic_order_without_4f_moments": "none"}, "notes_on_the_results": {"notes": ["Part of Pm 5d lies far down, among the s bands, which pull its lower mark down to −9.8 eV, and can pull its centre too, which comes out at −2.47 eV, so neither is given as a value."]}, "run_times": {"this_property": ["Our DFT code, r²SCAN+rVV10 single point with density of states (4 atoms, 7×7×7 k-mesh, 16×16×16 k-mesh for the density of states): 7 s on 16 vCPUs (AMD EPYC)."]}}